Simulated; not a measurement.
{"formula": "Cd2PdCl8", "space_group": "C2/m", "property": "band gap", "method": {"name": "HSE06, without phonons or spin–orbit coupling, but for the values that name the coupling", "program": "dft", "known_error": "We have no test on such crystals, and in our tests on nine compounds of Pd, Pt or Ir without moments, none an oxide, fluoride or chloride, HSE06 missed the measured gap by 0.3 eV on average, either way."}, "notes": ["HSE06's band edges were sought on its k-mesh, at points where the ground state's bands lie at or near their edges, and where its own levels pointed to a narrower gap. So a place that symmetry doesn't fix is usually taken from those bands, and is only rough.", "Coordinates of k are in the reciprocal axes of the conventional cell."], "structure": {"cell": {"a": 13.439, "b": 6.435, "c": 6.454, "beta": 93.79}, "sites": [["Cd", "4i", 0.1508, 0, 0.5029], ["Pd", "2a", 0, 0, 0], ["Cl", "4i", 0.1624, 0, 0.8917], ["Cl", "4i", 0.3203, 0, 0.396], ["Cl", "8j", 0.0487, 0.2476, 0.2491]], "relaxed_in": "r²SCAN+rVV10", "starting_structure": "a calculated one from the Alexandria database"}, "values": {"band_gap_eV": 2.25, "gap_type": "indirect", "valence_top_at": "Γ", "conduction_bottom_at": "zone-boundary point k = (1, 0, 0)", "least_direct_gap_eV": 2.31, "least_direct_gap_at": "near k = (0.54, 0, −0.2)", "band_gap_with_spin_orbit_eV": 2.24}, "ground_state": {"method": "r²SCAN+rVV10", "program": "dft", "energy_above_hull_meV_per_atom": 93, "band_gap_eV": 1.49, "magnetic_order": "none"}, "notes_on_the_results": {"notes": ["The gap with spin–orbit coupling is HSE06's, less the 0.01 eV that the coupling takes from the gap in r²SCAN on this structure."]}, "run_times": {"this_property": ["HSE06 single point with band energies (11 atoms, 50 k-points, bands at 8 k-points): 14 s on 16 vCPUs (AMD EPYC).", "r²SCAN single point, 2 runs (11 atoms): 11 s (36 k-points) and 28 s (144 k-points) on 4 vCPUs (Intel Xeon).", "r²SCAN single point with band energies (11 atoms, 36 k-points, bands at 85 k-points): 6 s on 16 vCPUs (AMD EPYC).", "r²SCAN single point with band energies, 2 runs (11 atoms, 36 k-points): 13 s (bands at 10 k-points) and 18 s (bands at 42 k-points) on 4 vCPUs (Intel Xeon).", "r²SCAN+SOC single point with band energies (11 atoms, 36 k-points, with a search for the band edges over many further k-points): 11 s on 16 vCPUs (Intel Xeon).", "Together these used 13 vCPU-minutes.", "Of these, the runs added for a study of the band edges with spin–orbit coupling (methods run: r²SCAN, r²SCAN+SOC) used 9.2 vCPU-minutes.", "A calculation may also rest on runs that weren't added for it."]}}